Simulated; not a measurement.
{"formula": "SrAg6Ga4", "space_group": "P-6m2", "property": "plasma frequency and Fermi velocity", "method": {"name": "r²SCAN", "program": "The DFT code and BoltzTraP2 26.3.1", "known_error": "In our tests on 28 metals, its plasma frequencies missed the measured ones by 13% in the median and were mostly too high, most of all in the magnets Fe and FeSn, at 1.7 and 2.6 times the measured."}, "notes": ["BoltzTraP2 interpolated the bands from 576 irreducible k-points. The sums over the Fermi surface are at 300 K, without spin–orbit coupling. The plasma frequency is Drude's, unscreened. All electrons are taken to have one mean free path λ, which isn't calculated. Correlations that make electrons heavier are left out."], "values": {"plasma_frequency_eV": 5.47, "rms_fermi_velocity_1e5_m_per_s": 7.96, "resistivity_times_mean_free_path_1e-16_ohm_m2": 14.1, "lowest_plasma_frequency_eV": 5.0, "highest_plasma_frequency_eV": 6.32, "resistivity_times_mean_free_path_along_best_axis_1e-16_ohm_m2": 11.1, "resistivity_times_mean_free_path_along_worst_axis_1e-16_ohm_m2": 16.2}, "structure": {"cell": {"a": 7.446, "c": 4.385}, "sites": [["Sr", "1a", 0, 0, 0], ["Ag", "3j", 0.5364, 0.4636, 0], ["Ag", "3k", 0.2042, 0.7958, 0.5], ["Ga", "1c", "1/3", "2/3", 0], ["Ga", "3k", 0.7965, 0.2035, 0.5]], "relaxed_in": "r²SCAN", "starting_structure": "a calculated one from the Alexandria database"}, "ground_state": {"method": "r²SCAN", "program": "dft", "energy_above_hull_meV_per_atom": 71, "magnetic_order": "none"}, "notes_on_the_results": {"notes": ["The plasma frequency is 5.00 eV in the ab plane and 6.32 along c, with a root mean square of 5.47. On their own k-mesh, these sums have 0.35 states per eV and atom at the Fermi level.", "The resistivity times λ is 16.2 × 10⁻¹⁶ Ω m² in the ab plane and 11.1 along c, with a harmonic mean of 14.1."]}, "run_times": {"this_property": ["r²SCAN single point with band energies (11 atoms, 243 k-points, bands at 48 k-points): 30 s on 4 vCPUs (AMD EPYC).", "r²SCAN single point with band energies, 6 runs (11 atoms, 243 k-points): from 15 s (bands at 96 k-points) to 39 s (bands at 576 k-points) on 16 vCPUs (AMD EPYC), summing to 3.0 min.", "BoltzTraP2, band interpolation and Boltzmann transport, 4 runs (11 atoms, 7 bands): from 10 s (48 irreducible k-points) to 14 s (576 irreducible k-points) on 4 vCPUs (Intel Xeon), summing to 44 s.", "Together these used 53 vCPU-minutes."]}}